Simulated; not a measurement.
{"formula": "Li2Tl2SeS3", "space_group": "C2", "property": "refractive index and optical absorption", "method": {"name": "r²SCAN by independent particles, moved to HSE06's gap, without excitons, local fields, phonons or spin–orbit coupling", "program": "dft", "known_error": "In our tests on 54 crystals with direct gaps over 1.2 eV, it missed the refractive index measured below the gap by 3% on average, while Abbe numbers were about a quarter too high, and absorption near the edge was often only half the measured."}, "notes": ["If p, d or f levels of Tl form a band edge, spin–orbit coupling mixes them, which can shrink the spread between polarisations.", "The onsets share the error of HSE06's gap. In our tests on 150 semiconductors to which it gave 1 to 4 eV, HSE06 missed the measured gap by 0.3 eV on average, and was up to about 1 eV too narrow in ionic ones.", "The remaining notes are on the crystal's structure and ground state.", "The gap in r²SCAN is typically 20 to 30% too narrow, by our tests."], "caution": "Some of these results are doubtful; see the notes after them.", "values": {"refractive_index_at_long_wavelengths": 2.49, "electronic_permittivity": 6.2, "refractive_index_at_589_nm": 2.96, "refractive_index_at_589_nm_by_polarisation": {"at 8° from a": 2.9, "nearly perpendicular to the ab plane": 2.97, "along b": 2.99}, "birefringence_at_long_wavelengths": 0.026, "birefringence_at_589_nm": 0.086, "abbe_number": null, "onset_of_direct_absorption_at_1_per_μm_eV": 2.03, "onset_above_band_gap_eV": 0.07, "onset_of_direct_absorption_at_10_per_μm_eV": 2.64, "direct_absorption_at_589_nm_per_μm": 2.6, "efficiency_of_an_ideal_solar_cell_0.5_μm_thick_by_direct_absorption_percent": 21.7}, "structure": {"cell": {"a": 13.022, "b": 5.77, "c": 5.852, "beta": 116.47}, "sites": [["Li", "4c", 0.1323, 0, 0.8681], ["Tl", "4c", 0.1249, 0.5151, 0.3777], ["Se", "2a", 0, 0.2317, 0], ["S", "2b", 0, 0.7793, 0.5], ["S", "4c", 0.2497, 0.763, 0.2385]], "relaxed_in": "r²SCAN", "starting_structure": "a calculated one from the Open Quantum Materials Database"}, "ground_state": {"method": "r²SCAN", "program": "dft", "energy_above_hull_meV_per_atom": 4, "magnetic_order": "none"}, "notes_on_the_results": {"notes": ["Every transition is moved up by 0.54 eV, which makes the least direct gap 1.96 eV, as in HSE06. That is also its band gap.", "The transition across r²SCAN's least direct gap, at Γ, is allowed: its Kane energy 2|p|²/m is 1.73 eV, as a mean over polarisations. Another strong transition lies only 0.11 eV higher, and isn't counted.", "Some polarisation reaches 1 per μm at 1.97 eV, and at 2.09 eV all of them do, a spread of 0.12 eV. The first polarisation lies at 13° from a and the last at 40° from c, 89° apart.", "Up to 9 eV, the mean ε₂, smoothed by 0.1 eV, has peaks of 7.2 at 3.4 eV and 6.5 at 7.4 eV.", "Light of 589 nm lies above the direct gap, so the index there is the real part of a complex one, which we haven't tested and which can change fast with the wavelength. The mean index rises by 0.2106 from 656 to 486 nm, for an Abbe number of 9.3, which doesn't count, since the crystal absorbs at or near those wavelengths.", "Sunlight (AM1.5G) offers 15.5 mA/cm² above the band gap of 1.96 eV, of which a film 500 nm thick on a mirror, with no reflection at its front, absorbs 14.3. With only the radiative loss of a perfect absorber with that gap, a film's efficiency would be 21.7%."]}, "run_times": {"this_property": ["HSE06 single point with band energies (8 atoms, 75 k-points, bands at 1 k-point): 16 s on 16 vCPUs (Intel Xeon).", "r²SCAN single point with independent-particle optics (8 atoms, 96 k-points, 48-point k-mesh for the optics, 70 bands, k·p interpolation between the k-points): 88 s on 4 vCPUs (Intel Xeon).", "r²SCAN single point with independent-particle optics (8 atoms, 96 k-points, 1 k-point for the optics, 13 empty bands): 43 s on 4 vCPUs (Intel Xeon).", "Together these used 13 vCPU-minutes."]}}